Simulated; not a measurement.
{"material": "amorphous La₀.₆Mg₀.₄O₀.₇₉N₀.₃₄ on GaN", "family": "amorphous insulators on GaN and silicon carbide", "design": {"channel": "GaN", "host": "La", "guest": "Mg", "share": 0.4, "nitrogen": 0.3}, "what": "one periodic stack of amorphous La₀.₆Mg₀.₄O₀.₇₉N₀.₃₄ and GaN(0001), with two interfaces", "formula": "Ga120La33Mg22H18N141O49", "method": "Quenched from the melt with the learned potential PET-MAD, and partly relaxed in r²SCAN with the channel's inner planes held. The barriers use this stack's line-up, HSE06 edges for the channel, and dielectric-dependent PBE0 edges for the vibrating glass. The channel is two mirrored halves, whose backs are capped with hydrogen and face each other across a gap.", "check_against_measurements": {"summary": "Barriers for holes were compared with 18 photoemission values from three groups, mostly of simple oxides on GaN. A change of insulator within one group's values was 0.63 eV off, against 1.03 eV for predicting no change, but among the metal oxides alone it was hardly better than predicting no change. Barriers for electrons failed the same check (1.6 eV off, no better than no change), and oxynitrides, the interface's own dipole and the other properties are unchecked.", "properties": {"barrier for holes": {"bar": "missed, with an error in a change of 0.63 eV, where 0.5 was allowed and predicting no change gives 1.03", "least_change_taken_as_resolved": "0.65 eV"}}, "failed": {"barrier for electrons": "an error in a change of 1.63 eV, against a bar of 0.50 and 1.60 for predicting no change"}}, "known_limit": "Against 12 measured cases on GaN and SiC, ten of this method's conduction edges were within about 0.8 eV, as often high as low. MgO's was about 3 eV too low, and that of an oxide of Al and Ti 1.5 eV too high. So a change in the barrier for electrons between insulators was no better than predicting none.", "caveats": ["By our own rule, a cell is partly crystallised if its cations' strongest Bragg peak is over half a perfect crystal's. Glassy ones have 0.15 to 0.4 of it, and some lie between.", "The hybrid's gaps of these glasses can miss those of real films by about 2 eV either way. Silica's is 9.9 eV against a measured 8.9 (Afanas'ev and Stesmans, 2000), and MgO's barriers on GaN are 2.3 eV for holes and 0.1 for electrons, against a measured 1.2 and 2.8 (Supardan and colleagues, 2019)."], "against_photoemission": "This very pair wasn't compared. In the check's La₂O₃ on GaN, the barrier for holes is 0.97 eV below one group's measured value. Nitrogen moves the valence edge, and this design may miss by another amount.", "quench_ps": 13.8, "partly_crystallised": false, "strongest_bragg_peak_of_the_cations": 0.172, "barriers_ev": {"electrons": 0.236, "holes": -0.404}, "r2scan_gap_at_one_k_point_ev": 1.692, "largest_force_left_ev_angstrom": 0.122, "structure_from_learned_potential": {"lattice_angstrom": [[9.567, 5.524, 0.0], [-9.567, 5.524, 0.0], [0.0, 0.0, 50.893]], "sites_fractional": [["Ga", 0.9925, 0.4952, 0.5426], ["Ga", 0.171, 0.8251, 0.5523], ["Ga", 0.0229, 0.0105, 0.5511], ["Ga", 0.1618, 0.3419, 0.5508], ["Ga", 0.3307, 0.6654, 0.5435], ["Ga", 0.3093, 0.1538, 0.5527], ["Ga", 0.4957, 0.4924, 0.5534], ["Ga", 0.6556, 0.8244, 0.5564], ["Ga", 0.5013, 0.016, 0.5542], ["Ga", 0.6698, 0.3316, 0.5552], ["Ga", 0.8357, 0.676, 0.5523], ["Ga", 0.8325, 0.1496, 0.5533], ["N", 0.1614, 0.6592, 0.5359], ["N", 0.3298, 0.999, 0.5391], ["N", 0.168, 0.1828, 0.5362], ["N", 0.3346, 0.5003, 0.538], ["N", 0.4972, 0.8387, 0.5403], ["N", 0.4949, 0.3222, 0.542], ["N", 0.6605, 0.6621, 0.5404], ["N", 0.8341, 0.984, 0.5399], ["N", 0.6734, 0.1691, 0.5399], ["N", 0.828, 0.5024, 0.5395], ["N", 0.0079, 0.8332, 0.5389], ["N", 0.9899, 0.3266, 0.5379], ["Ga", 0.1663, 0.6681, 0.4977], ["Ga", 0.3335, 0.0004, 0.5008], ["Ga", 0.167, 0.1679, 0.4991], ["Ga", 0.3339, 0.4976, 0.4994], ["Ga", 0.5034, 0.8375, 0.5005], ["Ga", 0.499, 0.3309, 0.502], ["Ga", 0.6653, 0.6669, 0.5015], ["Ga", 0.8334, 0.9969, 0.5014], ["Ga", 0.6681, 0.1675, 0.5014], ["Ga", 0.829, 0.5001, 0.4998], ["Ga", 0.001, 0.8334, 0.5007], ["Ga", 0.9985, 0.3294, 0.4992], ["N", 0.0, 0.5, 0.4877], ["N", 0.1667, 0.8333, 0.4877], ["N", 0.0, 0.0, 0.4877], ["N", 0.1667, 0.3333, 0.4877], ["N", 0.3333, 0.6667, 0.4877], ["N", 0.3333, 0.1667, 0.4877], ["N", 0.5, 0.5, 0.4877], ["N", 0.6667, 0.8333, 0.4877], ["N", 0.5, 0.0, 0.4877], ["N", 0.6667, 0.3333, 0.4877], ["N", 0.8333, 0.6667, 0.4877], ["N", 0.8333, 0.1667, 0.4877], ["Ga", 0.0, 0.5, 0.4492], ["Ga", 0.1667, 0.8333, 0.4492], ["Ga", 0.0, 0.0, 0.4492], ["Ga", 0.1667, 0.3333, 0.4492], ["Ga", 0.3333, 0.6667, 0.4492], ["Ga", 0.3333, 0.1667, 0.4492], ["Ga", 0.5, 0.5, 0.4492], ["Ga", 0.6667, 0.8333, 0.4492], ["Ga", 0.5, 0.0, 0.4492], ["Ga", 0.6667, 0.3333, 0.4492], ["Ga", 0.8333, 0.6667, 0.4492], ["Ga", 0.8333, 0.1667, 0.4492], ["N", 0.1667, 0.6667, 0.4367], ["N", 0.3333, 1.0, 0.4367], ["N", 0.1667, 0.1667, 0.4367], ["N", 0.3333, 0.5, 0.4367], ["N", 0.5, 0.8333, 0.4367], ["N", 0.5, 0.3333, 0.4367], ["N", 0.6667, 0.6667, 0.4367], ["N", 0.8333, 1.0, 0.4367], ["N", 0.6667, 0.1667, 0.4367], ["N", 0.8333, 0.5, 0.4367], ["N", 0.0, 0.8333, 0.4367], ["N", 1.0, 0.3333, 0.4367], ["Ga", 0.1667, 0.6667, 0.3982], ["Ga", 0.3333, 1.0, 0.3982], ["Ga", 0.1667, 0.1667, 0.3982], ["Ga", 0.3333, 0.5, 0.3982], ["Ga", 0.5, 0.8333, 0.3982], ["Ga", 0.5, 0.3333, 0.3982], ["Ga", 0.6667, 0.6667, 0.3982], ["Ga", 0.8333, 1.0, 0.3982], ["Ga", 0.6667, 0.1667, 0.3982], ["Ga", 0.8333, 0.5, 0.3982], ["Ga", 0.0, 0.8333, 0.3982], ["Ga", 1.0, 0.3333, 0.3982], ["N", 0.0, 0.5, 0.3856], ["N", 0.1667, 0.8333, 0.3856], ["N", 0.0, 0.0, 0.3856], ["N", 0.1667, 0.3333, 0.3856], ["N", 0.3333, 0.6667, 0.3856], ["N", 0.3333, 0.1667, 0.3856], ["N", 0.5, 0.5, 0.3856], ["N", 0.6667, 0.8333, 0.3856], ["N", 0.5, 0.0, 0.3856], ["N", 0.6667, 0.3333, 0.3856], ["N", 0.8333, 0.6667, 0.3856], ["N", 0.8333, 0.1667, 0.3856], ["Ga", 0.0, 0.5, 0.3472], ["Ga", 0.1667, 0.8333, 0.3472], ["Ga", 0.0, 0.0, 0.3472], ["Ga", 0.1667, 0.3333, 0.3472], ["Ga", 0.3333, 0.6667, 0.3472], ["Ga", 0.3333, 0.1667, 0.3472], ["Ga", 0.5, 0.5, 0.3472], ["Ga", 0.6667, 0.8333, 0.3472], ["Ga", 0.5, 0.0, 0.3472], ["Ga", 0.6667, 0.3333, 0.3472], ["Ga", 0.8333, 0.6667, 0.3472], ["Ga", 0.8333, 0.1667, 0.3472], ["N", 0.1667, 0.6667, 0.3346], ["N", 0.3333, 1.0, 0.3346], ["N", 0.1667, 0.1667, 0.3346], ["N", 0.3333, 0.5, 0.3346], ["N", 0.5, 0.8333, 0.3346], ["N", 0.5, 0.3333, 0.3346], ["N", 0.6667, 0.6667, 0.3346], ["N", 0.8333, 1.0, 0.3346], ["N", 0.6667, 0.1667, 0.3346], ["N", 0.8333, 0.5, 0.3346], ["N", 0.0, 0.8333, 0.3346], ["N", 1.0, 0.3333, 0.3346], ["H", 0.3333, 1.0, 0.3146], ["H", 0.1667, 0.1667, 0.3146], ["H", 0.3333, 0.5, 0.3146], ["H", 0.5, 0.8333, 0.3146], ["H", 0.6667, 0.6667, 0.3146], ["H", 0.6667, 0.1667, 0.3146], ["H", 0.8333, 0.5, 0.3146], ["H", 0.0, 0.8333, 0.3146], ["H", 1.0, 0.3333, 0.3146], ["Ga", 0.9836, 0.4837, 0.0014], ["Ga", 0.1645, 0.8321, 0.9936], ["Ga", 0.0024, 0.0059, 0.9993], ["Ga", 0.1615, 0.33, 0.0006], ["Ga", 0.3283, 0.6647, 0.9981], ["Ga", 0.3399, 0.1704, 0.9965], ["Ga", 0.5031, 0.5079, 0.9971], ["Ga", 0.6702, 0.8405, 0.0015], ["Ga", 0.4965, 0.9978, 0.003], ["Ga", 0.6854, 0.3276, 0.0018], ["Ga", 0.8318, 0.6626, 0.0011], ["Ga", 0.8315, 0.1816, 0.0018], ["N", 0.1581, 0.6603, 0.0097], ["N", 0.3265, 0.9983, 0.0113], ["N", 0.1732, 0.169, 0.0113], ["N", 0.3323, 0.4988, 0.0112], ["N", 0.4951, 0.8274, 0.0125], ["N", 0.5114, 0.338, 0.0092], ["N", 0.6671, 0.6702, 0.0126], ["N", 0.8365, 0.011, 0.0122], ["N", 0.6603, 0.1586, 0.0164], ["N", 0.8331, 0.5025, 0.0151], ["N", 0.0005, 0.8354, 0.0108], ["N", 0.0039, 0.3332, 0.0152], ["Ga", 0.1657, 0.6668, 0.0496], ["Ga", 0.3308, 0.9996, 0.05], ["Ga", 0.1681, 0.1669, 0.0504], ["Ga", 0.3336, 0.5004, 0.0502], ["Ga", 0.499, 0.832, 0.0511], ["Ga", 0.5014, 0.334, 0.0496], ["Ga", 0.6664, 0.6664, 0.0509], ["Ga", 0.8343, 0.0019, 0.0509], ["Ga", 0.666, 0.1657, 0.0532], ["Ga", 0.8335, 0.5007, 0.0525], ["Ga", 0.0014, 0.8338, 0.0498], ["Ga", 0.001, 0.3335, 0.0525], ["N", 0.0, 0.5, 0.0636], ["N", 0.1667, 0.8333, 0.0636], ["N", 0.0, 0.0, 0.0636], ["N", 0.1667, 0.3333, 0.0636], ["N", 0.3333, 0.6667, 0.0636], ["N", 0.3333, 0.1667, 0.0636], ["N", 0.5, 0.5, 0.0636], ["N", 0.6667, 0.8333, 0.0636], ["N", 0.5, 0.0, 0.0636], ["N", 0.6667, 0.3333, 0.0636], ["N", 0.8333, 0.6667, 0.0636], ["N", 0.8333, 0.1667, 0.0636], ["Ga", 0.0, 0.5, 0.1021], ["Ga", 0.1667, 0.8333, 0.1021], ["Ga", 0.0, 0.0, 0.1021], ["Ga", 0.1667, 0.3333, 0.1021], ["Ga", 0.3333, 0.6667, 0.1021], ["Ga", 0.3333, 0.1667, 0.1021], ["Ga", 0.5, 0.5, 0.1021], ["Ga", 0.6667, 0.8333, 0.1021], ["Ga", 0.5, 0.0, 0.1021], ["Ga", 0.6667, 0.3333, 0.1021], ["Ga", 0.8333, 0.6667, 0.1021], ["Ga", 0.8333, 0.1667, 0.1021], ["N", 0.1667, 0.6667, 0.1146], ["N", 0.3333, 1.0, 0.1146], ["N", 0.1667, 0.1667, 0.1146], ["N", 0.3333, 0.5, 0.1146], ["N", 0.5, 0.8333, 0.1146], ["N", 0.5, 0.3333, 0.1146], ["N", 0.6667, 0.6667, 0.1146], ["N", 0.8333, 1.0, 0.1146], ["N", 0.6667, 0.1667, 0.1146], ["N", 0.8333, 0.5, 0.1146], ["N", 0.0, 0.8333, 0.1146], ["N", 1.0, 0.3333, 0.1146], ["Ga", 0.1667, 0.6667, 0.1531], ["Ga", 0.3333, 1.0, 0.1531], ["Ga", 0.1667, 0.1667, 0.1531], ["Ga", 0.3333, 0.5, 0.1531], ["Ga", 0.5, 0.8333, 0.1531], ["Ga", 0.5, 0.3333, 0.1531], ["Ga", 0.6667, 0.6667, 0.1531], ["Ga", 0.8333, 1.0, 0.1531], ["Ga", 0.6667, 0.1667, 0.1531], ["Ga", 0.8333, 0.5, 0.1531], ["Ga", 0.0, 0.8333, 0.1531], ["Ga", 1.0, 0.3333, 0.1531], ["N", 0.0, 0.5, 0.1657], ["N", 0.1667, 0.8333, 0.1657], ["N", 0.0, 0.0, 0.1657], ["N", 0.1667, 0.3333, 0.1657], ["N", 0.3333, 0.6667, 0.1657], ["N", 0.3333, 0.1667, 0.1657], ["N", 0.5, 0.5, 0.1657], ["N", 0.6667, 0.8333, 0.1657], ["N", 0.5, 0.0, 0.1657], ["N", 0.6667, 0.3333, 0.1657], ["N", 0.8333, 0.6667, 0.1657], ["N", 0.8333, 0.1667, 0.1657], ["Ga", 0.0, 0.5, 0.2041], ["Ga", 0.1667, 0.8333, 0.2041], ["Ga", 0.0, 0.0, 0.2041], ["Ga", 0.1667, 0.3333, 0.2041], ["Ga", 0.3333, 0.6667, 0.2041], ["Ga", 0.3333, 0.1667, 0.2041], ["Ga", 0.5, 0.5, 0.2041], ["Ga", 0.6667, 0.8333, 0.2041], ["Ga", 0.5, 0.0, 0.2041], ["Ga", 0.6667, 0.3333, 0.2041], ["Ga", 0.8333, 0.6667, 0.2041], ["Ga", 0.8333, 0.1667, 0.2041], ["N", 0.1667, 0.6667, 0.2167], ["N", 0.3333, 1.0, 0.2167], ["N", 0.1667, 0.1667, 0.2167], ["N", 0.3333, 0.5, 0.2167], ["N", 0.5, 0.8333, 0.2167], ["N", 0.5, 0.3333, 0.2167], ["N", 0.6667, 0.6667, 0.2167], ["N", 0.8333, 1.0, 0.2167], ["N", 0.6667, 0.1667, 0.2167], ["N", 0.8333, 0.5, 0.2167], ["N", 0.0, 0.8333, 0.2167], ["N", 1.0, 0.3333, 0.2167], ["H", 0.3333, 1.0, 0.2367], ["H", 0.1667, 0.1667, 0.2367], ["H", 0.3333, 0.5, 0.2367], ["H", 0.5, 0.8333, 0.2367], ["H", 0.6667, 0.6667, 0.2367], ["H", 0.6667, 0.1667, 0.2367], ["H", 0.8333, 0.5, 0.2367], ["H", 0.0, 0.8333, 0.2367], ["H", 1.0, 0.3333, 0.2367], ["O", 0.4618, 0.4701, 0.5888], ["O", 0.2637, 0.7128, 0.8941], ["O", 0.4243, 0.2079, 0.632], ["O", 0.7516, 0.3043, 0.7245], ["N", 0.2455, 0.2278, 0.817], ["La", 0.6693, 0.4706, 0.7347], ["O", 0.2322, 0.5064, 0.7287], ["O", 0.1502, 0.3894, 0.5854], ["O", 0.6899, 0.8558, 0.9649], ["O", 0.8225, 0.6393, 0.9647], ["O", 0.0588, 0.2684, 0.642], ["La", 0.1201, 0.0462, 0.8512], ["N", 0.8593, 0.1197, 0.589], ["O", 0.2711, 0.9581, 0.857], ["La", 0.5155, 0.402, 0.6616], ["O", 0.3756, 0.8118, 0.6323], ["Mg", 0.5486, 0.6201, 0.6145], ["La", 0.4669, 0.6981, 0.8347], ["La", 0.7391, 0.7734, 0.8907], ["O", 0.1239, 0.3267, 0.9639], ["La", 0.8822, 0.9192, 0.6055], ["Mg", 0.4035, 0.9587, 0.8316], ["O", 0.9248, 0.2273, 0.9171], ["O", 0.0354, 0.547, 0.9295], ["N", 0.4419, 0.8842, 0.7599], ["O", 0.2434, 0.4794, 0.852], ["Mg", 0.5759, 0.6905, 0.7742], ["O", 0.8209, 0.0908, 0.7577], ["La", 0.264, 0.9583, 0.7713], ["Mg", 0.198, 0.7565, 0.8596], ["O", 0.9118, 0.5074, 0.6372], ["N", 0.3629, 0.8696, 0.6911], ["Mg", 0.2296, 0.708, 0.9363], ["La", 0.5505, 0.8804, 0.6633], ["O", 0.0737, 0.3689, 0.79], ["Mg", 0.8832, 0.1184, 0.6601], ["La", 0.0273, 0.533, 0.8082], ["O", 0.6696, 0.9325, 0.7029], ["O", 0.8249, 0.9227, 0.6492], ["La", 0.2702, 0.9756, 0.6111], ["O", 0.8386, 0.1078, 0.8196], ["O", 0.8531, 0.7037, 0.5879], ["N", 0.616, 0.8125, 0.5945], ["La", 0.3803, 0.4168, 0.8811], ["Mg", 0.3147, 0.7134, 0.7835], ["O", 0.5593, 0.3934, 0.9019], ["O", 0.0697, 0.5397, 0.6878], ["O", 0.3147, 0.2596, 0.6923], ["Mg", 0.5279, 0.7123, 0.9481], ["Mg", 0.8424, 0.8225, 0.9539], ["La", 0.5928, 0.3965, 0.9459], ["La", 0.1569, 0.6712, 0.6482], ["La", 0.0371, 0.1277, 0.7873], ["La", 0.9408, 0.3296, 0.6096], ["O", 0.0383, 0.9487, 0.7614], ["La", 0.1007, 0.1563, 0.929], ["O", 0.522, 0.0225, 0.9678], ["O", 0.8972, 0.787, 0.9193], ["O", 0.9487, 0.2333, 0.6943], ["La", 0.685, 0.0518, 0.9396], ["Mg", 0.6711, 0.0225, 0.6058], ["N", 0.4512, 0.3605, 0.7562], ["La", 0.4787, 0.3222, 0.7997], ["N", 0.385, 0.5703, 0.7921], ["N", 0.378, 0.4941, 0.6479], ["La", 0.9685, 0.3098, 0.7388], ["N", 0.5464, 0.9358, 0.8547], ["O", 0.5831, 0.8174, 0.9146], ["N", 0.8234, 0.3183, 0.9747], ["La", 0.7651, 0.5055, 0.8531], ["La", 0.7747, 0.1195, 0.8627], ["La", 0.8304, 0.3633, 0.678], ["O", 0.5919, 0.5965, 0.8574], ["O", 0.3367, 0.6583, 0.9603], ["La", 0.2308, 0.0026, 0.6854], ["O", 0.2404, 0.4177, 0.9139], ["Mg", 0.8125, 0.9187, 0.8283], ["O", 0.3634, 0.1877, 0.9594], ["Mg", 0.9745, 0.3653, 0.9473], ["N", 0.1149, 0.697, 0.7709], ["La", 0.651, 0.0333, 0.7902], ["O", 0.6563, 0.8265, 0.8035], ["N", 0.1512, 0.0582, 0.5829], ["O", 0.1399, 0.2395, 0.7458], ["O", 0.2798, 0.755, 0.822], ["O", 0.7197, 0.3588, 0.5915], ["N", 0.1031, 0.8481, 0.6481], ["Mg", 0.5889, 0.2041, 0.6162], ["Mg", 0.4623, 0.8653, 0.8932], ["Mg", 0.2327, 0.4056, 0.8156], ["N", 0.4979, 0.5205, 0.9593], ["La", 0.5447, 0.0252, 0.7233], ["O", 0.9728, 0.9138, 0.8148], ["La", 0.2107, 0.6947, 0.7232], ["O", 0.0005, 0.8914, 0.6996], ["N", 0.502, 0.031, 0.5911], ["La", 0.4679, 0.1562, 0.8831], ["Mg", 0.3647, 0.0139, 0.9481], ["O", 0.4642, 0.0952, 0.8023], ["N", 0.4969, 0.0394, 0.9147], ["Mg", 0.3004, 0.4694, 0.9505], ["O", 0.2222, 0.7772, 0.5845], ["La", 0.8537, 0.9232, 0.7282], ["La", 0.8709, 0.7418, 0.6657], ["Mg", 0.2993, 0.2207, 0.7314], ["Mg", 0.7936, 0.5419, 0.6107], ["N", 0.732, 0.7023, 0.7507], ["La", 0.0875, 0.475, 0.8896], ["O", 0.2463, 0.179, 0.8893], ["O", 0.3251, 0.0541, 0.7303], ["Mg", 0.4166, 0.8133, 0.5956], ["O", 0.7192, 0.5069, 0.6897], ["N", 0.1781, 0.8344, 0.9564], ["O", 0.9889, 0.0099, 0.9628], ["N", 0.7165, 0.1479, 0.6434], ["N", 0.8748, 0.9657, 0.8666], ["O", 0.012, 0.5866, 0.856], ["La", 0.2628, 0.3144, 0.6129], ["Mg", 0.9848, 0.6967, 0.9404], ["La", 0.1951, 0.3862, 0.6826], ["La", 0.9023, 0.7357, 0.7834], ["Mg", 0.2977, 0.4341, 0.7589], ["O", 0.6951, 0.2829, 0.8627], ["O", 0.6864, 0.5926, 0.6349], ["N", 0.7888, 0.4996, 0.8083]]}, "structure_after_r2scan": {"lattice_angstrom": [[9.567, 5.524, 0.0], [-9.567, 5.524, 0.0], [0.0, 0.0, 50.893]], "sites_fractional": [["Ga", 0.9942, 0.4955, 0.5432], ["Ga", 0.1732, 0.8266, 0.5521], ["Ga", 0.025, 0.0117, 0.5515], ["Ga", 0.1635, 0.3431, 0.5512], ["Ga", 0.3301, 0.6663, 0.5447], ["Ga", 0.311, 0.1541, 0.553], ["Ga", 0.4968, 0.4931, 0.5535], ["Ga", 0.657, 0.8242, 0.5564], ["Ga", 0.503, 0.0163, 0.5543], ["Ga", 0.6713, 0.3319, 0.555], ["Ga", 0.8381, 0.6762, 0.552], ["Ga", 0.835, 0.1501, 0.5535], ["N", 0.1616, 0.6597, 0.5358], ["N", 0.3317, 0.9999, 0.5389], ["N", 0.1694, 0.1838, 0.5364], ["N", 0.3356, 0.502, 0.5382], ["N", 0.4984, 0.8384, 0.5402], ["N", 0.4962, 0.3229, 0.5419], ["N", 0.6624, 0.6623, 0.5403], ["N", 0.8357, 0.9843, 0.5399], ["N", 0.6755, 0.1698, 0.5398], ["N", 0.8298, 0.5028, 0.5393], ["N", 0.01, 0.8349, 0.5389], ["N", 0.992, 0.3273, 0.538], ["Ga", 0.1665, 0.6679, 0.498], ["Ga", 0.3339, 0.0007, 0.5009], ["Ga", 0.1672, 0.1683, 0.4994], ["Ga", 0.334, 0.4983, 0.4998], ["Ga", 0.5032, 0.8372, 0.5008], ["Ga", 0.499, 0.3307, 0.5022], ["Ga", 0.6655, 0.6669, 0.5017], ["Ga", 0.8336, 0.9967, 0.5016], ["Ga", 0.6683, 0.1676, 0.5015], ["Ga", 0.8294, 0.5001, 0.5], ["Ga", 0.0014, 0.8339, 0.5008], ["Ga", 0.9986, 0.3294, 0.4995], ["N", 0.0, 0.5, 0.4877], ["N", 0.1667, 0.8333, 0.4877], ["N", 0.0, 0.0, 0.4877], ["N", 0.1667, 0.3333, 0.4877], ["N", 0.3333, 0.6667, 0.4877], ["N", 0.3333, 0.1667, 0.4877], ["N", 0.5, 0.5, 0.4877], ["N", 0.6667, 0.8333, 0.4877], ["N", 0.5, 0.0, 0.4877], ["N", 0.6667, 0.3333, 0.4877], ["N", 0.8333, 0.6667, 0.4877], ["N", 0.8333, 0.1667, 0.4877], ["Ga", 0.0, 0.5, 0.4492], ["Ga", 0.1667, 0.8333, 0.4492], ["Ga", 0.0, 0.0, 0.4492], ["Ga", 0.1667, 0.3333, 0.4492], ["Ga", 0.3333, 0.6667, 0.4492], ["Ga", 0.3333, 0.1667, 0.4492], ["Ga", 0.5, 0.5, 0.4492], ["Ga", 0.6667, 0.8333, 0.4492], ["Ga", 0.5, 0.0, 0.4492], ["Ga", 0.6667, 0.3333, 0.4492], ["Ga", 0.8333, 0.6667, 0.4492], ["Ga", 0.8333, 0.1667, 0.4492], ["N", 0.1667, 0.6667, 0.4367], ["N", 0.3333, 1.0, 0.4367], ["N", 0.1667, 0.1667, 0.4367], ["N", 0.3333, 0.5, 0.4367], ["N", 0.5, 0.8333, 0.4367], ["N", 0.5, 0.3333, 0.4367], ["N", 0.6667, 0.6667, 0.4367], ["N", 0.8333, 1.0, 0.4367], ["N", 0.6667, 0.1667, 0.4367], ["N", 0.8333, 0.5, 0.4367], ["N", 0.0, 0.8333, 0.4367], ["N", 1.0, 0.3333, 0.4367], ["Ga", 0.1667, 0.6667, 0.3982], ["Ga", 0.3333, 1.0, 0.3982], ["Ga", 0.1667, 0.1667, 0.3982], ["Ga", 0.3333, 0.5, 0.3982], ["Ga", 0.5, 0.8333, 0.3982], ["Ga", 0.5, 0.3333, 0.3982], ["Ga", 0.6667, 0.6667, 0.3982], ["Ga", 0.8333, 1.0, 0.3982], ["Ga", 0.6667, 0.1667, 0.3982], ["Ga", 0.8333, 0.5, 0.3982], ["Ga", 0.0, 0.8333, 0.3982], ["Ga", 1.0, 0.3333, 0.3982], ["N", 0.0, 0.5, 0.3856], ["N", 0.1667, 0.8333, 0.3856], ["N", 0.0, 0.0, 0.3856], ["N", 0.1667, 0.3333, 0.3856], ["N", 0.3333, 0.6667, 0.3856], ["N", 0.3333, 0.1667, 0.3856], ["N", 0.5, 0.5, 0.3856], ["N", 0.6667, 0.8333, 0.3856], ["N", 0.5, 0.0, 0.3856], ["N", 0.6667, 0.3333, 0.3856], ["N", 0.8333, 0.6667, 0.3856], ["N", 0.8333, 0.1667, 0.3856], ["Ga", 0.0, 0.5, 0.3472], ["Ga", 0.1667, 0.8333, 0.3472], ["Ga", 0.0, 0.0, 0.3472], ["Ga", 0.1667, 0.3333, 0.3472], ["Ga", 0.3333, 0.6667, 0.3472], ["Ga", 0.3333, 0.1667, 0.3472], ["Ga", 0.5, 0.5, 0.3472], ["Ga", 0.6667, 0.8333, 0.3472], ["Ga", 0.5, 0.0, 0.3472], ["Ga", 0.6667, 0.3333, 0.3472], ["Ga", 0.8333, 0.6667, 0.3472], ["Ga", 0.8333, 0.1667, 0.3472], ["N", 0.1667, 0.6667, 0.3346], ["N", 0.3333, 1.0, 0.3346], ["N", 0.1667, 0.1667, 0.3346], ["N", 0.3333, 0.5, 0.3346], ["N", 0.5, 0.8333, 0.3346], ["N", 0.5, 0.3333, 0.3346], ["N", 0.6667, 0.6667, 0.3346], ["N", 0.8333, 1.0, 0.3346], ["N", 0.6667, 0.1667, 0.3346], ["N", 0.8333, 0.5, 0.3346], ["N", 0.0, 0.8333, 0.3346], ["N", 1.0, 0.3333, 0.3346], ["H", 0.3333, 1.0, 0.3146], ["H", 0.1667, 0.1667, 0.3146], ["H", 0.3333, 0.5, 0.3146], ["H", 0.5, 0.8333, 0.3146], ["H", 0.6667, 0.6667, 0.3146], ["H", 0.6667, 0.1667, 0.3146], ["H", 0.8333, 0.5, 0.3146], ["H", 0.0, 0.8333, 0.3146], ["H", 1.0, 0.3333, 0.3146], ["Ga", 0.9844, 0.485, 0.0013], ["Ga", 0.166, 0.8336, 0.9936], ["Ga", 0.004, 0.008, 0.9987], ["Ga", 0.1605, 0.3303, 0.0004], ["Ga", 0.3289, 0.6656, 0.9981], ["Ga", 0.3425, 0.1716, 0.9968], ["Ga", 0.5037, 0.5083, 0.9972], ["Ga", 0.6711, 0.8414, 0.0013], ["Ga", 0.4978, 0.9983, 0.0028], ["Ga", 0.6861, 0.3288, 0.002], ["Ga", 0.833, 0.6637, 0.0013], ["Ga", 0.8321, 0.183, 0.0016], ["N", 0.1592, 0.6614, 0.0098], ["N", 0.3284, 0.9993, 0.0115], ["N", 0.1744, 0.1703, 0.0111], ["N", 0.3322, 0.4993, 0.0112], ["N", 0.4962, 0.8279, 0.0125], ["N", 0.5128, 0.3396, 0.0097], ["N", 0.6682, 0.6714, 0.0126], ["N", 0.8378, 0.0122, 0.012], ["N", 0.6611, 0.1591, 0.0164], ["N", 0.8342, 0.5034, 0.0152], ["N", 0.0015, 0.8373, 0.0108], ["N", 0.0037, 0.3341, 0.0153], ["Ga", 0.1657, 0.6668, 0.0495], ["Ga", 0.331, 0.9997, 0.05], ["Ga", 0.1681, 0.167, 0.0502], ["Ga", 0.3334, 0.5003, 0.0501], ["Ga", 0.4991, 0.832, 0.051], ["Ga", 0.5017, 0.3343, 0.0496], ["Ga", 0.6665, 0.6666, 0.0508], ["Ga", 0.8346, 0.0022, 0.0507], ["Ga", 0.666, 0.1657, 0.0531], ["Ga", 0.8336, 0.5009, 0.0525], ["Ga", 0.0016, 0.8343, 0.0497], ["Ga", 0.0009, 0.3336, 0.0525], ["N", 0.0, 0.5, 0.0636], ["N", 0.1667, 0.8333, 0.0636], ["N", 0.0, 0.0, 0.0636], ["N", 0.1667, 0.3333, 0.0636], ["N", 0.3333, 0.6667, 0.0636], ["N", 0.3333, 0.1667, 0.0636], ["N", 0.5, 0.5, 0.0636], ["N", 0.6667, 0.8333, 0.0636], ["N", 0.5, 0.0, 0.0636], ["N", 0.6667, 0.3333, 0.0636], ["N", 0.8333, 0.6667, 0.0636], ["N", 0.8333, 0.1667, 0.0636], ["Ga", 0.0, 0.5, 0.1021], ["Ga", 0.1667, 0.8333, 0.1021], ["Ga", 0.0, 0.0, 0.1021], ["Ga", 0.1667, 0.3333, 0.1021], ["Ga", 0.3333, 0.6667, 0.1021], ["Ga", 0.3333, 0.1667, 0.1021], ["Ga", 0.5, 0.5, 0.1021], ["Ga", 0.6667, 0.8333, 0.1021], ["Ga", 0.5, 0.0, 0.1021], ["Ga", 0.6667, 0.3333, 0.1021], ["Ga", 0.8333, 0.6667, 0.1021], ["Ga", 0.8333, 0.1667, 0.1021], ["N", 0.1667, 0.6667, 0.1146], ["N", 0.3333, 1.0, 0.1146], ["N", 0.1667, 0.1667, 0.1146], ["N", 0.3333, 0.5, 0.1146], ["N", 0.5, 0.8333, 0.1146], ["N", 0.5, 0.3333, 0.1146], ["N", 0.6667, 0.6667, 0.1146], ["N", 0.8333, 1.0, 0.1146], ["N", 0.6667, 0.1667, 0.1146], ["N", 0.8333, 0.5, 0.1146], ["N", 0.0, 0.8333, 0.1146], ["N", 1.0, 0.3333, 0.1146], ["Ga", 0.1667, 0.6667, 0.1531], ["Ga", 0.3333, 1.0, 0.1531], ["Ga", 0.1667, 0.1667, 0.1531], ["Ga", 0.3333, 0.5, 0.1531], ["Ga", 0.5, 0.8333, 0.1531], ["Ga", 0.5, 0.3333, 0.1531], ["Ga", 0.6667, 0.6667, 0.1531], ["Ga", 0.8333, 1.0, 0.1531], ["Ga", 0.6667, 0.1667, 0.1531], ["Ga", 0.8333, 0.5, 0.1531], ["Ga", 0.0, 0.8333, 0.1531], ["Ga", 1.0, 0.3333, 0.1531], ["N", 0.0, 0.5, 0.1657], ["N", 0.1667, 0.8333, 0.1657], ["N", 0.0, 0.0, 0.1657], ["N", 0.1667, 0.3333, 0.1657], ["N", 0.3333, 0.6667, 0.1657], ["N", 0.3333, 0.1667, 0.1657], ["N", 0.5, 0.5, 0.1657], ["N", 0.6667, 0.8333, 0.1657], ["N", 0.5, 0.0, 0.1657], ["N", 0.6667, 0.3333, 0.1657], ["N", 0.8333, 0.6667, 0.1657], ["N", 0.8333, 0.1667, 0.1657], ["Ga", 0.0, 0.5, 0.2041], ["Ga", 0.1667, 0.8333, 0.2041], ["Ga", 0.0, 0.0, 0.2041], ["Ga", 0.1667, 0.3333, 0.2041], ["Ga", 0.3333, 0.6667, 0.2041], ["Ga", 0.3333, 0.1667, 0.2041], ["Ga", 0.5, 0.5, 0.2041], ["Ga", 0.6667, 0.8333, 0.2041], ["Ga", 0.5, 0.0, 0.2041], ["Ga", 0.6667, 0.3333, 0.2041], ["Ga", 0.8333, 0.6667, 0.2041], ["Ga", 0.8333, 0.1667, 0.2041], ["N", 0.1667, 0.6667, 0.2167], ["N", 0.3333, 1.0, 0.2167], ["N", 0.1667, 0.1667, 0.2167], ["N", 0.3333, 0.5, 0.2167], ["N", 0.5, 0.8333, 0.2167], ["N", 0.5, 0.3333, 0.2167], ["N", 0.6667, 0.6667, 0.2167], ["N", 0.8333, 1.0, 0.2167], ["N", 0.6667, 0.1667, 0.2167], ["N", 0.8333, 0.5, 0.2167], ["N", 0.0, 0.8333, 0.2167], ["N", 1.0, 0.3333, 0.2167], ["H", 0.3333, 1.0, 0.2367], ["H", 0.1667, 0.1667, 0.2367], ["H", 0.3333, 0.5, 0.2367], ["H", 0.5, 0.8333, 0.2367], ["H", 0.6667, 0.6667, 0.2367], ["H", 0.6667, 0.1667, 0.2367], ["H", 0.8333, 0.5, 0.2367], ["H", 0.0, 0.8333, 0.2367], ["H", 1.0, 0.3333, 0.2367], ["O", 0.4627, 0.4689, 0.5887], ["O", 0.2631, 0.7168, 0.8934], ["O", 0.4269, 0.2077, 0.6315], ["O", 0.7648, 0.3149, 0.7252], ["N", 0.2471, 0.2324, 0.8169], ["La", 0.6787, 0.4842, 0.7351], ["O", 0.2514, 0.5073, 0.7268], ["O", 0.1525, 0.3924, 0.5856], ["O", 0.6916, 0.856, 0.9646], ["O", 0.8253, 0.6402, 0.9651], ["O", 0.0616, 0.2641, 0.6422], ["La", 0.1257, 0.0576, 0.8518], ["N", 0.8644, 0.1175, 0.5888], ["O", 0.2726, 0.9609, 0.8569], ["La", 0.5225, 0.4019, 0.6615], ["O", 0.3804, 0.811, 0.632], ["Mg", 0.5492, 0.6177, 0.6148], ["La", 0.475, 0.698, 0.8325], ["La", 0.7453, 0.781, 0.8906], ["O", 0.1205, 0.3285, 0.9641], ["La", 0.8833, 0.9163, 0.6062], ["Mg", 0.4065, 0.9605, 0.8314], ["O", 0.9204, 0.2314, 0.9171], ["O", 0.0363, 0.5497, 0.9291], ["N", 0.4776, 0.8669, 0.761], ["O", 0.2563, 0.4868, 0.8527], ["Mg", 0.563, 0.7275, 0.7691], ["O", 0.8298, 0.1015, 0.7582], ["La", 0.2375, 0.9442, 0.7723], ["Mg", 0.1961, 0.7571, 0.8582], ["O", 0.9158, 0.5088, 0.6372], ["N", 0.3814, 0.879, 0.6922], ["Mg", 0.2322, 0.7098, 0.9357], ["La", 0.5576, 0.8874, 0.6635], ["O", 0.0689, 0.3736, 0.7907], ["Mg", 0.8861, 0.1168, 0.6617], ["La", 0.0197, 0.5422, 0.8051], ["O", 0.6896, 0.9588, 0.7016], ["O", 0.8301, 0.9232, 0.6494], ["La", 0.2747, 0.9754, 0.6117], ["O", 0.841, 0.1172, 0.8213], ["O", 0.8606, 0.7048, 0.5876], ["N", 0.617, 0.811, 0.5943], ["La", 0.3887, 0.4293, 0.8824], ["Mg", 0.3153, 0.7124, 0.7836], ["O", 0.5655, 0.3971, 0.9021], ["O", 0.0774, 0.5435, 0.688], ["O", 0.3243, 0.2561, 0.6929], ["Mg", 0.5284, 0.7121, 0.948], ["Mg", 0.8452, 0.8234, 0.9539], ["La", 0.597, 0.3976, 0.946], ["La", 0.161, 0.6688, 0.6477], ["La", 0.0368, 0.1348, 0.7886], ["La", 0.9397, 0.3243, 0.611], ["O", 0.0237, 0.9413, 0.764], ["La", 0.0901, 0.1591, 0.9267], ["O", 0.5228, 0.0193, 0.9677], ["O", 0.8982, 0.7862, 0.9195], ["O", 0.9591, 0.2384, 0.6949], ["La", 0.6847, 0.0514, 0.9391], ["Mg", 0.6758, 0.0227, 0.6058], ["N", 0.4615, 0.3599, 0.7559], ["La", 0.4831, 0.3199, 0.799], ["N", 0.3876, 0.5741, 0.7912], ["N", 0.3829, 0.4875, 0.6478], ["La", 0.9802, 0.3198, 0.7397], ["N", 0.5521, 0.9336, 0.8536], ["O", 0.5791, 0.8119, 0.9139], ["N", 0.8224, 0.3195, 0.9747], ["La", 0.761, 0.5044, 0.8524], ["La", 0.7696, 0.1268, 0.8642], ["La", 0.8394, 0.3678, 0.6794], ["O", 0.6003, 0.605, 0.8575], ["O", 0.3374, 0.6587, 0.9604], ["La", 0.2394, 0.0012, 0.686], ["O", 0.239, 0.4231, 0.9141], ["Mg", 0.8141, 0.933, 0.8315], ["O", 0.3745, 0.1893, 0.9602], ["Mg", 0.9734, 0.3693, 0.9471], ["N", 0.1277, 0.6962, 0.7683], ["La", 0.6569, 0.041, 0.7912], ["O", 0.6768, 0.8292, 0.8033], ["N", 0.1574, 0.0591, 0.5828], ["O", 0.1494, 0.2413, 0.7468], ["O", 0.2796, 0.7589, 0.8214], ["O", 0.7237, 0.3608, 0.591], ["N", 0.1138, 0.8494, 0.6483], ["Mg", 0.5936, 0.2057, 0.6159], ["Mg", 0.4631, 0.865, 0.892], ["Mg", 0.2351, 0.4136, 0.8152], ["N", 0.4979, 0.5199, 0.9594], ["La", 0.5579, 0.0287, 0.7255], ["O", 0.972, 0.9214, 0.8183], ["La", 0.2291, 0.6971, 0.7226], ["O", 0.0077, 0.8939, 0.6995], ["N", 0.5079, 0.0328, 0.5911], ["La", 0.4601, 0.1565, 0.8835], ["Mg", 0.3669, 0.0139, 0.9481], ["O", 0.4605, 0.0878, 0.8008], ["N", 0.5022, 0.0417, 0.9139], ["Mg", 0.2986, 0.4682, 0.9508], ["O", 0.2304, 0.7792, 0.5836], ["La", 0.8641, 0.9341, 0.7278], ["La", 0.8789, 0.7416, 0.6658], ["Mg", 0.3075, 0.2175, 0.7322], ["Mg", 0.7986, 0.5428, 0.6105], ["N", 0.7209, 0.7135, 0.7489], ["La", 0.0914, 0.4812, 0.8886], ["O", 0.2494, 0.1877, 0.8907], ["O", 0.3205, 0.0414, 0.7324], ["Mg", 0.4229, 0.8154, 0.5955], ["O", 0.7287, 0.5121, 0.6894], ["N", 0.1806, 0.8347, 0.9565], ["O", 0.9917, 0.0131, 0.9622], ["N", 0.7245, 0.1513, 0.6422], ["N", 0.8825, 0.9862, 0.8702], ["O", 0.009, 0.5857, 0.8552], ["La", 0.2625, 0.3118, 0.6132], ["Mg", 0.9871, 0.6975, 0.9405], ["La", 0.203, 0.383, 0.6833], ["La", 0.8512, 0.7426, 0.7871], ["Mg", 0.3159, 0.4389, 0.7579], ["O", 0.6719, 0.2768, 0.8592], ["O", 0.6929, 0.5963, 0.6344], ["N", 0.7802, 0.507, 0.8073]]}, "definitions": "The barrier for holes is the channel's valence edge less the insulator's, and that for electrons is the insulator's conduction edge less the channel's. By our own rule, the glass's valence edge passes over one filled level for every 20 anions, which in oxides usually puts it 0.2 to 0.7 eV under the highest, and with nitrogen can put it further. Its conduction edge passes over up to as many empty levels that are spread over fewer than ten atoms.", "run_times": ["r²SCAN and HSE06 on the channel's crystal (4 atoms): 11 s on 16 vCPUs (Intel Xeon).", "melt, quench and vibrations of the glass with PET-MAD, 6 runs (100 atoms): 1,719 to 1,904 s each on 4 vCPUs (AMD EPYC).", "r²SCAN relaxation of the glass in the DFT code, 6 runs (100 atoms): 181 to 784 s each on 16 vCPUs (AMD EPYC, Intel Xeon).", "levels of the glass in the DFT code, once with HSE06 and twice with dielectric-dependent PBE0, 6 runs (100 atoms): 412 to 674 s each on 16 vCPUs (AMD EPYC, Intel Xeon).", "melt and quench of the insulator on the channel with PET-MAD, 10 runs (293 atoms): 895 to 1,845 s each on 16 vCPUs (AMD EPYC, Intel Xeon).", "r²SCAN relaxation of the stack in the DFT code, 10 runs (383 atoms): 543 to 1,106 s each on 16 vCPUs (AMD EPYC, Intel Xeon)."]}